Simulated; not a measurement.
{"formula": "Cs2NaRhH6", "space_group": "P-3m1", "property": "relaxed structure and formation energy", "method": {"name": "r²SCAN", "program": "dft", "known_error": "On compounds other than oxides and halides in our tests, it missed measured formation enthalpies by 0.06 eV per atom and volumes by 1.6% on average. Its competing phases and elements may have used any of our builds. Put on one zero, their energies agreed within 0.13 meV per atom in nine of ten, but about one magnetic run in fifty ended in another state."}, "notes": ["A learned potential took the relaxation's first steps, and DFT finished it. No distortion of lower symmetry was looked for, except any that an order of spins or orbitals brings, so the crystal may be unstable against one.", "The hull is built from a list of measured and predicted phases of these elements, in the same method. Most of those were relaxed by a learned potential and then loosely by DFT, which in a few left the potential's cell as it was.", "In our tests the cohesive energies of 22 transition metals missed by 0.4 eV per atom on average, and a compound carries its elements' errors in proportion.", "The formation energy leaves out zero-point energy, which matters with so much hydrogen.", "The formation energy is relative to bcc Cs, bcc Na, fcc Rh and H₂ molecules.", "Our list of phases has no other structure of this formula, so none was compared.", "The gap in r²SCAN is typically 20 to 30% too narrow, by our tests."], "values": {"formation_energy_eV_per_atom": -0.412, "energy_above_hull_meV_per_atom": 0, "cohesive_energy_eV_per_atom": 2.6, "band_gap_eV": 3.27, "gap_is_direct": false, "least_direct_gap_eV": 3.31, "density_g_per_cm3": 3.41, "volume_Å3_per_atom": 19.39, "magnetic_order": "none", "dimensions_of_bonding": 3, "is_polar": false, "nearest_neighbours_Å": {"Rh–H": 1.68, "Na–H": 2.3, "Cs–H": 3.1}, "neighbours": {"Cs": "9 H (3 at 3.10 and 6 at 3.21 Å)", "Na": "6 H at 2.30 Å", "Rh": "6 H at 1.68 Å [RhH₆ octahedron]", "H": "1 Rh at 1.68 Å, 1 Na at 2.30 Å and 3 Cs (1 at 3.10 and 2 at 3.21 Å)"}, "shortest_distances_of_other_pairs_Å": {"Na–Rh": 2.78, "Cs–Rh": 3.84}, "lowest_mixture_of_other_formulas": [{"formula": "Cs3RhH6", "space_group": "Fm-3m", "share_of_atoms": 0.667, "formation_energy_eV_per_atom": -0.392, "structure_is_from": "Alexandria"}, {"formula": "Na3RhH6", "space_group": "Pnma", "share_of_atoms": 0.333, "formation_energy_eV_per_atom": -0.415, "structure_is_from": "the Materials Project"}], "energy_above_that_mixture_meV_per_atom": -12}, "structure": {"cell": {"a": 6.345, "c": 5.561}, "sites": [["Cs", "2d", "1/3", "2/3", 0.2931], ["Na", "1a", 0, 0, 0], ["Rh", "1b", 0, 0, 0.5], ["H", "6i", 0.1259, 0.8741, 0.6701]], "relaxed_in": "r²SCAN", "before_relaxation": {"source": "a calculated one from the Alexandria database", "space_group": "P-3m1", "cell": {"a": 6.309, "c": 5.573}, "sites": [["Cs", "2d", "1/3", "2/3", 0.2887], ["Na", "1a", 0, 0, 0], ["Rh", "1b", 0, 0, 0.5], ["H", "6i", 0.1279, 0.8721, 0.6706]]}}, "notes_on_the_results": {"notes": ["Through its 6 H, Na shares faces with 2 Rh. Through its 6 H, Rh shares faces with 2 Na. That count leaves out Cs.", "The relaxed crystal is itself among the listed phases, one from Alexandria.", "No moments survive from a start with parallel spins.", "The band gap is indirect, from Γ to M. The least direct gap lies at M."]}, "run_times": {"relaxation_and_ground_state": ["The learned potential PET-MAD, first guess at the structure, which DFT may not use (10 atoms): 16 s on 4 vCPUs (Intel Xeon).", "r²SCAN single point, 2 runs (10 atoms): 5 s (243 k-points) and 6 s (4×4×4 k-mesh, spin-polarised) on 4 vCPUs (AMD EPYC).", "r²SCAN relaxation (10 atoms, 4×4×4 k-mesh, 5 steps): 5 s on 4 vCPUs (AMD EPYC).", "r²SCAN single point with band energies, 2 runs (10 atoms, 4×4×4 k-mesh): 3 s (bands at 9 k-points) and 5 s (bands at 52 k-points) on 4 vCPUs (AMD EPYC).", "Together these used 2.7 vCPU-minutes."]}}